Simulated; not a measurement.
{"formula": "RbMnFe2Cl8", "space_group": "C2/m", "property": "relaxed structure and formation energy", "method": {"name": "r²SCAN+U+rVV10 (U = 1.7 eV on Mn and 2.5 eV on Fe)", "program": "dft", "known_error": "On oxides and halides with a U in our tests, it missed measured formation enthalpies by 0.03 eV per atom and volumes by 2% on average. Its competing phases and elements may have used any of our builds. Put on one zero, their energies agreed within 0.13 meV per atom in nine of ten, but about one magnetic run in fifty ended in another state."}, "notes": ["A learned potential took the relaxation's first steps, and DFT finished it. No distortion of lower symmetry was looked for, except any that an order of spins or orbitals brings, so the crystal may be unstable against one.", "The hull is built from a list of measured and predicted phases of these elements, in the same method. Most of those were relaxed by a learned potential and then loosely by DFT, which in a few left the potential's cell as it was.", "The energies of the metals with a U, and of O₂, F₂ and Cl₂, each have a shift that is fitted to measured formation enthalpies.", "The states at the Fermi level are averaged over about 0.1 eV.", "A label such as Cl1 counts that element's sites, in the structure's order.", "The formation energy is relative to bcc Rb, Mn's fitted energy, Fe's fitted energy and Cl₂'s fitted energy.", "Our list of phases has no other structure of this formula, so none was compared.", "r²SCAN+U+rVV10 can choose the wrong magnetic order, or give one to a crystal that really has none."], "caution": "Some of these results are doubtful; see the notes after them.", "structure": {"cell": {"a": 10.175, "b": 7.08, "c": 9.142, "beta": 100.18}, "sites": [["Rb", "2a", 0, 0, 0], ["Mn", "2c", 0, 0, 0.5], ["Fe", "4i", 0.3957, 0, 0.7147], ["Cl", "4i", 0.2441, 0, 0.5004], ["Cl", "4i", 0.3191, 0, 0.9272], ["Cl", "8j", 0.0328, 0.2468, 0.7033]], "relaxed_in": "r²SCAN+U+rVV10 (U = 1.7 eV on Mn and 2.5 eV on Fe)", "before_relaxation": {"source": "a calculated one from the Alexandria database", "space_group": "C2/m", "cell": {"a": 10.557, "b": 7.206, "c": 9.565, "beta": 96.68}, "sites": [["Rb", "2a", 0, 0, 0], ["Mn", "2c", 0, 0, 0.5], ["Fe", "4i", 0.3826, 0, 0.7048], ["Cl", "4i", 0.2403, 0, 0.5102], ["Cl", "4i", 0.3115, 0, 0.9128], ["Cl", "8j", 0.0128, 0.2462, 0.6971]]}}, "values": {"formation_energy_eV_per_atom": -1.392, "energy_above_hull_meV_per_atom": 73, "band_gap_eV": 0.0, "states_at_fermi_level_per_eV_per_atom": 0.57, "unenhanced_sommerfeld_coefficient_mJ_per_K2_per_mol_of_atoms": 1.34, "density_g_per_cm3": 2.74, "volume_Å3_per_atom": 27.01, "magnetic_order": "ferrimagnetic", "kind_of_order_is_decided_in_this_method": false, "net_moment_μB_per_formula_unit": 4.0, "dimensions_of_bonding": 3, "is_polar": false, "nearest_neighbours_Å": {"Fe–Cl": 2.22, "Mn–Cl": 2.48, "Rb–Cl": 3.29}, "neighbours": {"Rb": "10 Cl (4 at 3.29, 2 at 3.43 and 4 at 3.99 Å)", "Mn": "6 Cl (2 at 2.48 and 4 at 2.53 Å) [MnCl₆ octahedron]", "Fe": "4 Cl (1 at 2.22, 1 at 2.27 and 2 at 2.28 Å) [FeCl₄ tetrahedron, angles 103 to 118°]", "Cl1": "1 Fe at 2.27 Å and 1 Mn at 2.48 Å (Fe–Cl–Mn 122°)", "Cl2": "1 Fe at 2.22 Å and 3 Rb (1 at 3.43 and 2 at 3.99 Å)", "Cl3": "1 Fe at 2.28 Å, 1 Mn at 2.53 Å (Fe–Cl–Mn 125°) and 1 Rb at 3.29 Å"}, "lowest_mixture_of_other_formulas": [{"formula": "Rb3Fe2Cl9", "space_group": "P-3m1", "share_of_atoms": 0.389, "formation_energy_eV_per_atom": -1.632, "structure_is_from": "our own calculations"}, {"formula": "FeCl2", "space_group": "C2/m", "share_of_atoms": 0.25, "formation_energy_eV_per_atom": -1.217, "structure_is_from": "the Materials Project"}, {"formula": "MnCl2", "space_group": "R-3m", "share_of_atoms": 0.25, "formation_energy_eV_per_atom": -1.635, "structure_is_from": "the Materials Project"}, {"formula": "FeCl3", "space_group": "R-3", "share_of_atoms": 0.111, "formation_energy_eV_per_atom": -1.054, "structure_is_from": "the Materials Project"}], "energy_above_that_mixture_meV_per_atom": 73}, "notes_on_the_results": {"notes": ["Through its 6 Cl, Mn shares corners with 6 Fe. Through its 4 Cl, Fe shares corners with 3 Mn. That count leaves out Rb.", "The magnetic order is undecided, since the lowest states are too close to rank with confidence.", "Occupations of the d shells' natural orbitals, out of 1 for each spin, with U = 2.5 eV on Fe and 1.7 eV on Mn: Mn, majority 1.00 × 3, 0.99, 0.97 and minority 0.11, 0.10, 0.03 × 2, 0.02; Fe, majority 1.00 × 4, 0.99 and minority 0.63, 0.16, 0.14, 0.13, 0.07.", "The electrons with a U may settle in several states, and this is the lowest that a search found in this cell.", "Its Fermi level lies about 0.2 eV above a gap of about 0.9 eV, with 1 electron between them for every 12 atoms, and about 0.2 eV below a gap of about 1.5 eV, with 1 hole between them for every 12 atoms.", "The crystal comes out as a metal with its U, which suits insulators: a U favours moments, and an order of charges or orbitals that would open a gap can be missed."]}, "run_times": {"relaxation_and_ground_state": ["The learned potential PET-OMat, first guess at the structure, which DFT may not use (12 atoms): 13 s on 4 vCPUs (AMD EPYC).", "r²SCAN+U+rVV10 single point, 5 runs (12 atoms, spin-polarised): from 18 s (18 k-points, light settings) to 28 s (30 k-points) on 4 vCPUs (Intel Xeon), summing to 2.0 min.", "r²SCAN+U+rVV10 single point, 24 runs (spin-polarised): from 8 s (12 atoms, 60 k-points, light settings) to 73 s (24 atoms, 32 k-points, light settings) on 16 vCPUs (Intel Xeon), summing to 9.0 min.", "r²SCAN+U+rVV10 search for the lowest filling of the orbitals, 2 runs (12 atoms, 9 k-points, spin-polarised, light settings): 48 s to 3.2 min each on 4 vCPUs (Intel Xeon).", "r²SCAN+U+rVV10 relaxation, 4 runs (spin-polarised): from 35 s (12 atoms, 120 k-points, 5 steps) to 52 s (24 atoms, 64 k-points, 5 steps) on 16 vCPUs (Intel Xeon), summing to 2.8 min.", "r²SCAN+U+rVV10 single point (12 atoms, 60 k-points, spin-polarised, light settings): 4.0 min on 16 vCPUs (Intel Xeon).", "r²SCAN+U+rVV10 single point with band energies, 2 runs (12 atoms, 324 k-points, spin-polarised): 36 s (bands at 21 k-points) and 69 s (bands at 232 k-points) on 16 vCPUs (Intel Xeon).", "Together these used 5.1 vCPU-hours."]}}